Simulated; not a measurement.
{"material": "amorphous Mg₀.₇Hf₀.₃O₁.₃ on Si", "family": "amorphous insulators on silicon, germanium and other cubic channels", "design": {"channel": "Si", "host": "Mg", "guest": "Hf", "share": 0.3, "nitrogen": 0}, "what": "one cell of amorphous Mg₀.₇Hf₀.₃O₁.₃", "formula": "Hf15Mg35O65", "method": "Quenched from the melt with the learned potential PET-MAD, which also gave the vibrations, and relaxed with its cell in r²SCAN (our DFT code). The gap with vibrations is from one snapshot, so its difference from the gap at rest is noisy. A gap is at Γ. It passes over one filled level for every 20 anions, and up to as many empty ones that are spread over fewer than ten atoms. The optical permittivity is from r²SCAN in VASP.", "check_against_measurements": {"summary": "This method failed its check, against internal photoemission from one group on 12 channels and photoemission from seven groups on silicon. Between channels, a change in the insulator's conduction edge over the channel's valence edge was 0.68 eV off (root mean square), where 0.5 was allowed and predicting no change gives 0.70. A change of insulator was 0.69 eV off for electrons, against 0.64, and 0.87 for holes, against 0.92. Without silica, both were about twice as far off as predicting no change. Against internal photoemission, the conduction edges of insulators other than silica lay 0.5 eV too low on silicon, on average, and 0.5 eV too high on germanium. Barriers for holes were 0.7 eV too high on average, and Al₂O₃'s and HfO₂'s on silicon 0.9 to 2.3 eV too high. Nine of the alloy channels weren't compared, SiGe among them. The channel's gap, which the barrier for electrons subtracts, is unchecked, as are the density, the permittivity and the bonds.", "properties": {}}, "caveats": ["By our own rule, a cell is partly crystallised if its cations' strongest Bragg peak is over half a perfect crystal's. Glassy ones have 0.15 to 0.4 of it, and some lie between.", "The hybrid's gaps of these glasses can miss those of real films by about 2 eV either way. Silica's is 9.9 eV against a measured 8.9 (Afanas'ev and Stesmans, 2000)."], "quench_ps": 14.7, "partly_crystallised": false, "density_g_cm3": 5.47, "optical_permittivity_zz": 3.288, "gap_ev": {"r2scan": 4.086, "hse06": 5.06, "dielectric_dependent_pbe0": 6.299, "dielectric_dependent_pbe0_with_vibrations": 6.05}, "cations": {"Hf": {"anions_around": 5.933, "median_bond_angstrom": 2.081}, "Mg": {"anions_around": 4.743, "median_bond_angstrom": 2.029}}, "largest_force_left_ev_angstrom": 0.035, "structure_from_learned_potential": {"lattice_angstrom": [[11.169, 0.0, 0.0], [0.0, 11.169, 0.0], [0.0, 0.0, 11.169]], "sites_fractional": [["O", 0.3746, 0.8981, 0.4777], ["O", 0.7636, 0.7235, 0.7049], ["Mg", 0.2549, 0.2997, 0.2209], ["O", 0.1795, 0.3712, 0.5671], ["Mg", 0.1919, 0.1236, 0.7183], ["Mg", 0.8231, 0.8165, 0.8542], ["Hf", 0.0499, 0.922, 0.862], ["Mg", 0.7397, 0.7891, 0.5359], ["O", 0.1065, 0.34, 0.3211], ["Mg", 0.1247, 0.2324, 0.4653], ["O", 0.283, 0.6766, 0.0687], ["Mg", 0.9238, 0.6493, 0.6879], ["Mg", 0.3267, 0.4234, 0.4829], ["O", 0.8898, 0.2232, 0.0733], ["Hf", 0.617, 0.4863, 0.9065], ["Mg", 0.2348, 0.0435, 0.0598], ["Hf", 0.5215, 0.0117, 0.9097], ["O", 0.0556, 0.7014, 0.5636], ["O", 0.0599, 0.1071, 0.8446], ["Hf", 0.5816, 0.7666, 0.7525], ["O", 0.3951, 0.7337, 0.3295], ["Hf", 0.987, 0.2425, 0.2293], ["O", 0.2081, 0.4678, 0.1445], ["Mg", 0.6906, 0.2548, 0.7571], ["O", 0.9062, 0.956, 0.7205], ["O", 0.99, 0.4892, 0.6917], ["Mg", 0.6133, 0.7779, 0.0249], ["Mg", 0.6275, 0.0463, 0.6111], ["O", 0.2502, 0.5697, 0.4307], ["O", 0.6507, 0.6719, 0.4394], ["O", 0.493, 0.5775, 0.1738], ["O", 0.5955, 0.8737, 0.5993], ["O", 0.478, 0.0247, 0.2745], ["Hf", 0.8443, 0.839, 0.1403], ["O", 0.274, 0.2655, 0.7892], ["O", 0.6962, 0.4897, 0.2267], ["O", 0.6765, 0.4275, 0.7496], ["O", 0.185, 0.8899, 0.9712], ["O", 0.0012, 0.8666, 0.2297], ["Mg", 0.1394, 0.0016, 0.3087], ["Mg", 0.1438, 0.7909, 0.1308], ["Mg", 0.392, 0.525, 0.7373], ["Mg", 0.8784, 0.5893, 0.0762], ["Mg", 0.6362, 0.6587, 0.2671], ["O", 0.968, 0.55, 0.4061], ["O", 0.002, 0.7533, 0.8089], ["O", 0.8841, 0.8569, 0.4661], ["O", 0.3006, 0.735, 0.615], ["Mg", 0.9017, 0.4212, 0.8276], ["O", 0.8067, 0.0063, 0.1994], ["Mg", 0.074, 0.5043, 0.2607], ["Mg", 0.8738, 0.0052, 0.3644], ["Mg", 0.6463, 0.9832, 0.2624], ["O", 0.5272, 0.1693, 0.5169], ["O", 0.6594, 0.8892, 0.8717], ["O", 0.6594, 0.8188, 0.1949], ["O", 0.442, 0.4038, 0.6106], ["O", 0.257, 0.1508, 0.3654], ["Mg", 0.0257, 0.8939, 0.5865], ["Hf", 0.2488, 0.7537, 0.4483], ["O", 0.3989, 0.2912, 0.1163], ["Mg", 0.7875, 0.3652, 0.0863], ["O", 0.8585, 0.6823, 0.2471], ["Mg", 0.0335, 0.2348, 0.964], ["O", 0.0094, 0.1107, 0.3467], ["O", 0.4677, 0.877, 0.0414], ["O", 0.7603, 0.17, 0.6141], ["O", 0.7105, 0.0456, 0.4174], ["Mg", 0.4183, 0.2359, 0.6733], ["O", 0.1203, 0.8803, 0.4348], ["O", 0.804, 0.4837, 0.958], ["O", 0.8398, 0.2828, 0.3433], ["Mg", 0.8, 0.0794, 0.0393], ["Hf", 0.3949, 0.0705, 0.4379], ["O", 0.5642, 0.6594, 0.9023], ["O", 0.7003, 0.4052, 0.4776], ["Hf", 0.917, 0.131, 0.7037], ["O", 0.4498, 0.4308, 0.877], ["O", 0.2452, 0.9307, 0.195], ["O", 0.0715, 0.4017, 0.9146], ["Mg", 0.373, 0.2817, 0.9366], ["Mg", 0.3428, 0.7986, 0.9518], ["Hf", 0.5282, 0.397, 0.1947], ["Mg", 0.4997, 0.7483, 0.4973], ["Hf", 0.6827, 0.2249, 0.4311], ["Hf", 0.8179, 0.4637, 0.3508], ["Hf", 0.9872, 0.7397, 0.3687], ["O", 0.8573, 0.2484, 0.8262], ["O", 0.1315, 0.1871, 0.1153], ["O", 0.0408, 0.6492, 0.0499], ["Mg", 0.084, 0.5157, 0.535], ["Hf", 0.3248, 0.5858, 0.2408], ["O", 0.4284, 0.8698, 0.8024], ["O", 0.1444, 0.6828, 0.2809], ["Mg", 0.1603, 0.713, 0.7181], ["O", 0.902, 0.9364, 0.9804], ["O", 0.6179, 0.3607, 0.0389], ["O", 0.3308, 0.0872, 0.6157], ["O", 0.5943, 0.2471, 0.2756], ["O", 0.3817, 0.4187, 0.3118], ["Hf", 0.165, 0.5478, 0.9862], ["Mg", 0.6005, 0.4893, 0.5948], ["O", 0.514, 0.6341, 0.653], ["O", 0.9249, 0.4357, 0.1887], ["O", 0.1589, 0.9161, 0.7124], ["Mg", 0.1543, 0.3978, 0.7463], ["O", 0.3813, 0.1025, 0.9808], ["O", 0.6259, 0.0825, 0.0373], ["Mg", 0.4943, 0.1443, 0.1386], ["Mg", 0.3305, 0.9105, 0.6579], ["Mg", 0.4085, 0.8746, 0.2091], ["O", 0.7879, 0.7287, 0.01], ["O", 0.2306, 0.5741, 0.811], ["O", 0.5579, 0.134, 0.7693], ["O", 0.0556, 0.1434, 0.5999]]}, "structure_after_r2scan": {"lattice_angstrom": [[11.354, -0.122, 0.281], [-0.122, 11.033, 0.148], [0.281, 0.148, 11.08]], "sites_fractional": [["O", 0.3738, 0.905, 0.4764], ["O", 0.7649, 0.7203, 0.7044], ["Mg", 0.2528, 0.2987, 0.2251], ["O", 0.1723, 0.356, 0.5718], ["Mg", 0.1881, 0.1364, 0.7091], ["Mg", 0.825, 0.8176, 0.8544], ["Hf", 0.0528, 0.9181, 0.8634], ["Mg", 0.7347, 0.7795, 0.5324], ["O", 0.098, 0.3423, 0.3203], ["Mg", 0.1173, 0.2266, 0.4601], ["O", 0.2822, 0.677, 0.0651], ["Mg", 0.9255, 0.6481, 0.6913], ["Mg", 0.3214, 0.4207, 0.4875], ["O", 0.8969, 0.2272, 0.0692], ["Hf", 0.6199, 0.4818, 0.8999], ["Mg", 0.242, 0.0445, 0.0576], ["Hf", 0.5323, 0.0126, 0.9123], ["O", 0.0613, 0.7007, 0.5612], ["O", 0.0565, 0.1082, 0.8375], ["Hf", 0.5873, 0.7677, 0.7588], ["O", 0.3903, 0.7354, 0.3277], ["Hf", 0.9838, 0.2454, 0.2273], ["O", 0.2094, 0.4655, 0.1447], ["Mg", 0.6949, 0.2548, 0.7435], ["O", 0.9068, 0.9487, 0.728], ["O", 0.9967, 0.4883, 0.6969], ["Mg", 0.6145, 0.7715, 0.0343], ["Mg", 0.6278, 0.0441, 0.6005], ["O", 0.2448, 0.5676, 0.4365], ["O", 0.634, 0.6585, 0.4505], ["O", 0.4908, 0.5848, 0.1723], ["O", 0.5971, 0.8698, 0.5972], ["O", 0.4785, 0.0313, 0.2721], ["Hf", 0.8444, 0.8362, 0.1476], ["O", 0.2727, 0.2674, 0.7968], ["O", 0.6906, 0.4942, 0.2228], ["O", 0.6687, 0.4259, 0.7389], ["O", 0.1875, 0.8953, 0.9685], ["O", 0.0028, 0.8622, 0.226], ["Mg", 0.1377, 0.008, 0.3011], ["Mg", 0.1461, 0.7915, 0.1315], ["Mg", 0.3931, 0.5204, 0.7423], ["Mg", 0.881, 0.5871, 0.063], ["Mg", 0.6219, 0.6584, 0.2757], ["O", 0.966, 0.5474, 0.4105], ["O", 0.0011, 0.7473, 0.8151], ["O", 0.8834, 0.8564, 0.4693], ["O", 0.3067, 0.7335, 0.6125], ["Mg", 0.912, 0.41, 0.8359], ["O", 0.8116, 0.0066, 0.1997], ["Mg", 0.069, 0.5091, 0.2547], ["Mg", 0.8651, 0.0074, 0.3686], ["Mg", 0.6454, 0.9906, 0.2545], ["O", 0.5258, 0.1717, 0.5163], ["O", 0.6655, 0.8912, 0.8725], ["O", 0.6586, 0.8197, 0.2021], ["O", 0.4372, 0.4073, 0.6079], ["O", 0.2551, 0.1545, 0.3632], ["Mg", 0.032, 0.9121, 0.5833], ["Hf", 0.2462, 0.7561, 0.4495], ["O", 0.3975, 0.2938, 0.1191], ["Mg", 0.783, 0.3618, 0.0881], ["O", 0.8521, 0.679, 0.2665], ["Mg", 0.0494, 0.2278, 0.9664], ["O", 0.0041, 0.1109, 0.3456], ["O", 0.4724, 0.8734, 0.0437], ["O", 0.7678, 0.1628, 0.6061], ["O", 0.7026, 0.0476, 0.4133], ["Mg", 0.4241, 0.2348, 0.6745], ["O", 0.122, 0.8835, 0.4295], ["O", 0.8038, 0.4814, 0.9511], ["O", 0.8334, 0.2871, 0.3296], ["Mg", 0.8077, 0.0812, 0.0337], ["Hf", 0.3929, 0.079, 0.4355], ["O", 0.577, 0.6561, 0.9094], ["O", 0.7027, 0.4067, 0.4755], ["Hf", 0.9135, 0.1235, 0.7024], ["O", 0.4511, 0.4324, 0.8828], ["O", 0.2483, 0.9307, 0.1935], ["O", 0.0722, 0.3998, 0.9203], ["Mg", 0.3709, 0.2827, 0.9408], ["Mg", 0.3458, 0.8062, 0.9544], ["Hf", 0.524, 0.4025, 0.1931], ["Mg", 0.4874, 0.7463, 0.5167], ["Hf", 0.6802, 0.2305, 0.4233], ["Hf", 0.8151, 0.4785, 0.3416], ["Hf", 0.9896, 0.7407, 0.3742], ["O", 0.849, 0.2415, 0.8216], ["O", 0.1351, 0.1819, 0.1161], ["O", 0.0445, 0.6467, 0.0562], ["Mg", 0.0826, 0.5075, 0.5325], ["Hf", 0.3211, 0.5869, 0.2413], ["O", 0.4346, 0.8736, 0.8036], ["O", 0.1462, 0.6817, 0.2832], ["Mg", 0.1592, 0.7102, 0.7157], ["O", 0.9054, 0.935, 0.9827], ["O", 0.6171, 0.3561, 0.0386], ["O", 0.3286, 0.0927, 0.6162], ["O", 0.591, 0.2534, 0.2739], ["O", 0.3762, 0.4197, 0.3135], ["Hf", 0.1676, 0.5475, 0.9881], ["Mg", 0.5978, 0.4995, 0.585], ["O", 0.5128, 0.6354, 0.6688], ["O", 0.923, 0.4442, 0.1823], ["O", 0.16, 0.9088, 0.7094], ["Mg", 0.1571, 0.4016, 0.7507], ["O", 0.3929, 0.1044, 0.9834], ["O", 0.6337, 0.081, 0.0405], ["Mg", 0.4996, 0.1529, 0.1337], ["Mg", 0.3324, 0.9134, 0.6619], ["Mg", 0.4086, 0.8812, 0.2119], ["O", 0.7895, 0.7279, 0.0174], ["O", 0.2312, 0.5697, 0.8087], ["O", 0.5608, 0.1336, 0.7643], ["O", 0.0529, 0.1177, 0.5909]]}, "run_times": ["r²SCAN and HSE06 on the channel's crystal in our DFT code (8 atoms): 26 s on 16 vCPUs (Intel Xeon).", "melt, quench and vibrations of the glass with PET-MAD, 6 runs (115 atoms): 2,476 to 5,601 s each on 4 vCPUs (AMD EPYC).", "r²SCAN relaxation of the glass in our DFT code, 6 runs (115 atoms): 113 to 581 s each on 16 vCPUs (AMD EPYC, Intel Xeon).", "levels of the glass in our DFT code, once with HSE06 and twice with dielectric-dependent PBE0, 6 runs (115 atoms): 352 to 670 s each on 16 vCPUs (AMD EPYC, Intel Xeon).", "melt and quench of the insulator on the channel with PET-MAD, 10 runs (233 atoms): 897 to 1,316 s each on 16 vCPUs (AMD EPYC, Intel Xeon).", "r²SCAN relaxation of the stack in our DFT code, 10 runs (233 atoms): 163 to 387 s each on 16 vCPUs (AMD EPYC, Intel Xeon)."]}